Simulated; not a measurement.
{"property": "core-level binding energies and their shifts (XPS)", "surface": "bare Ru(0001)", "species": "PhSH (benzenethiol), adsorbed whole. Its S is bonded to 2 Ru of the surface; 4 of its C are each bonded to 1 Ru of the surface.", "structure_from": "r²SCAN+rVV10 in our DFT code relaxed it, after a search with a learned potential. It's the lowest structure found in which the adsorbate stays whole, but the search also met a lower product of a reaction. In that functional it lies at -3.64 eV from the clean slab and the free adsorbate.", "series": ["Core levels after adsorption of H2S and the thiols, RSH, on bare Ru(0001), changing the group R", "Core levels after adsorption of substituted benzenes on bare Ru(0001), changing the substituent", "Core levels after adsorption of PhSH on the close-packed faces of bare metals, changing the metal", "Core levels after adsorption of PhSH on the metals, nitrides and oxides that meet in selective deposition, changing the surface", "Core levels after adsorption of PhSH on Ru(0001), changing how the surface is ended"], "slab": "The slab was cut from the bulk crystal, with 4 atomic layers. The lowest 2 are held at the bulk's places. Here its cell has 64 Ru, S, 6 C and 6 H in all, on 1.01 nm², which makes 0.99 of the added species per nm².", "definition": "A binding energy is the energy that takes one electron out of that atom's core shell, with the other electrons relaxed and the nuclei held, as in the main line of an X-ray photoelectron spectrum (XPS). It counts from the Fermi level. For a shift from a gas, the clean face's work function is added. A shift is this line less the other, so that a positive one is a higher binding energy. Its initial-state part is the change in the depth of the shell's Kohn–Sham level without a hole, and its final-state part is the rest, which is negative where the hole is better screened. Satellites, multiplets and vibrations are left out.", "method": "Plane-wave PAW DFT in VASP 6.6.1, in r²SCAN, RPBE and PBEsol, all on that one structure, with a cutoff of 450 eV, real-space projectors, Gaussian smearing of 0.15 eV, a shifted 3×3 mesh, and the Coulomb kernel cut off across the vacuum. The PAW files are Ru, S_GW, C and H. Each energy is the difference of two self-consistent total energies, with and without the hole (ΔSCF). The hole is spherical and has no spin, and the rest of the core is frozen. The runs have no spin. The electron goes to the Fermi level. Our own classical correction, for a charge and its mirror image with the calculated dipole, takes out the repulsion of the hole's periodic images. Charges are Bader's, from critic2, and count the hole's own. They're only a rough guide to a shift, since a hole makes its atom's basin swell, and the border between two atoms of one element moves easily. So a species' gain of Bader electrons overstates what the hole draws from the slab, most of all where its atom is bonded to the surface. A bond here is a distance within about 0.4 Å of the sum of two covalent radii.", "scale": "The calculation gives only differences, so each functional is made to match one measured line of each element, which no shift depends on: S 2p3/2 at 170.2 eV in H2S gas (as given by Jolly, 1980); C 1s at 290.84 eV in CH4 gas (as given by Wang and Chong, 2025); Ru 3d5/2 at 280 eV from the Fermi level in ruthenium (as given by the X-Ray Data Booklet).", "known_errors": "Our lab check was on faces of metals, clean and with atoms or small molecules. r²SCAN missed 19 measured shifts of the substrate's own top atoms by 0.07 eV on average, or 20% of their mean size (RPBE by 0.06 eV and PBEsol by 0.06 eV), and by 0.1 at most, and had the right sign in 15 of the 15 of 0.2 eV or more. It missed 34 binding energies by 0.20 eV on average, or 0.05% (RPBE by 0.26 eV and PBEsol by 0.27 eV), and by 0.7 at most. In a change of those from one species or surface to another it missed by 0.29 eV, or 23% of the changes' mean size. That met our own marks. It had no case like this one, with such a species on this sort of substrate, so these values' errors may be larger. On the molecules by which we chose the PAW files, r²SCAN's shifts differed on average from those of all-electron PySCF, whose whole core relaxes, by 0.29 eV for S (6%; 6 molecules; 0.05 eV in the final-state part alone), 0.05 eV for C (1%; 10 molecules; 0.03 eV in the final-state part alone) and 0.34 eV for Ru (5%; 3 molecules; 0.07 eV in the final-state part alone). In tests on Al, Cu or Ru, a line moved by 0.02 eV on average and 0.07 at most with the holes twice as far apart, at the same coverage (6 holes, in PBEsol); by 0.01 eV on average and 0.02 at most with a finer k-mesh (6 holes, in PBEsol); by 0.04 eV on average and 0.14 at most with a cutoff of 600 eV and exact projectors (6 holes, in r²SCAN). At the top of a tall species the holes' distance moved one by 0.11 eV. No thicker slab of a metal was tested. No shift of a surface species from a free molecule was checked against measurements, and such a one also has the error of the face's vacuum level. The lines are for this coverage, and include the field of the species in the other cells. In three PBEsol tests outside metals, a quarter of the coverage moved a line by 0.14 to 0.37 eV, or 14 to 27% of the species' change to the vacuum level. A line also depends on its structure: bonds 0.02 Å shorter moved one molecule's Hf 4f by 0.22 eV.", "substrate": {"about": "Its own lines are of a hole in a supercell of 96 atoms of the bulk crystal, at the slab's calculated lattice. The scales' crystals have lattices of their own, so even a pure metal's line can differ a little from the one that sets its scale.", "binding_energy_eV": {"Ru 3d5/2": {"r²SCAN": 279.99, "RPBE": 280.0, "PBEsol": 279.99}}, "clean_face's_work_function_eV": {"r²SCAN": 5.05, "RPBE": 4.87, "PBEsol": 5.17}, "work_function_with_the_species_in_r²SCAN_eV": 3.77}, "lines": [{"line": "S 2p3/2", "atom": "S1", "which_is": "S in PhSH, bonded to H and C, and to 2 Ru of the surface", "atoms_like_it_with_itself": 1, "bond_lengths_ang": {"H": [1.38], "C": [1.79], "surface Ru": [2.35, 2.35]}, "height_over_the_clean_face's_outermost_heavy_atom_ang": 1.9, "binding_energy_eV": {"r²SCAN": 164.17, "RPBE": 164.12, "PBEsol": 164.15}, "shifts": [{"from": "free PhSH's S bonded to H and C", "eV": {"r²SCAN": -0.19, "RPBE": -0.36, "PBEsol": -0.11}, "initial-state_part_in_r²SCAN_eV": 2.93, "final-state_part_in_r²SCAN_eV": -3.12}], "in_r²SCAN": {"bader_charge_without_and_with_the_hole_e": [-0.02, -0.21], "species'_gain_of_bader_electrons_with_the_hole": 0.87, "correction_for_the_hole's_images_already_included_eV": 0.0}}, {"line": "C 1s", "atom": "C2", "which_is": "C in PhSH, bonded to H and 2 C, and to Ru of the surface", "atoms_like_it_with_itself": 2, "bond_lengths_ang": {"H": [1.08], "C": [1.44, 1.44], "surface Ru": [2.17]}, "height_over_the_clean_face's_outermost_heavy_atom_ang": 2.2, "binding_energy_eV": {"r²SCAN": 284.29, "RPBE": 284.28, "PBEsol": 284.37}, "shifts": [{"from": "free PhSH's C bonded to H and 2 C (the mean of 2 such atoms, at 290.37 eV in r²SCAN)", "eV": {"r²SCAN": -1.03, "RPBE": -1.1, "PBEsol": -0.88}, "initial-state_part_in_r²SCAN_eV": 1.68, "final-state_part_in_r²SCAN_eV": -2.71}], "in_r²SCAN": {"bader_charge_without_and_with_the_hole_e": [-0.06, -1.24], "species'_gain_of_bader_electrons_with_the_hole": 0.87, "correction_for_the_hole's_images_already_included_eV": 0.0}}, {"line": "C 1s", "atom": "C3", "which_is": "C in PhSH, bonded to H and 2 C, and to Ru of the surface", "atoms_like_it_with_itself": 1, "bond_lengths_ang": {"H": [1.1], "C": [1.44, 1.44], "surface Ru": [2.59]}, "height_over_the_clean_face's_outermost_heavy_atom_ang": 2.0, "binding_energy_eV": {"r²SCAN": 284.7, "RPBE": 284.68, "PBEsol": 284.8}, "shifts": [{"from": "free PhSH's C bonded to H and 2 C (the one at 290.28 eV in r²SCAN, 1.39 and 1.40 Å from its heavy neighbours)", "eV": {"r²SCAN": -0.53, "RPBE": -0.63, "PBEsol": -0.39}, "initial-state_part_in_r²SCAN_eV": 2.44, "final-state_part_in_r²SCAN_eV": -2.97}], "in_r²SCAN": {"bader_charge_without_and_with_the_hole_e": [-0.15, -1.19], "species'_gain_of_bader_electrons_with_the_hole": 0.88, "correction_for_the_hole's_images_already_included_eV": 0.0}}, {"line": "C 1s", "atom": "C4", "which_is": "C in PhSH, bonded to 2 C and S, and to Ru of the surface", "atoms_like_it_with_itself": 1, "bond_lengths_ang": {"C": [1.44, 1.44], "S": [1.79], "surface Ru": [2.12]}, "height_over_the_clean_face's_outermost_heavy_atom_ang": 2.1, "binding_energy_eV": {"r²SCAN": 285.01, "RPBE": 284.99, "PBEsol": 285.13}, "shifts": [{"from": "free PhSH's C bonded to 2 C and S", "eV": {"r²SCAN": -1.08, "RPBE": -1.16, "PBEsol": -0.94}, "initial-state_part_in_r²SCAN_eV": 1.73, "final-state_part_in_r²SCAN_eV": -2.81}], "in_r²SCAN": {"bader_charge_without_and_with_the_hole_e": [-0.27, -1.21], "species'_gain_of_bader_electrons_with_the_hole": 0.95, "correction_for_the_hole's_images_already_included_eV": 0.0}}, {"line": "C 1s", "atom": "C5", "which_is": "C in PhSH, bonded to H and 2 C", "atoms_like_it_with_itself": 2, "bond_lengths_ang": {"H": [1.09], "C": [1.43, 1.44]}, "height_over_the_clean_face's_outermost_heavy_atom_ang": 2.2, "binding_energy_eV": {"r²SCAN": 284.54, "RPBE": 284.51, "PBEsol": 284.62}, "shifts": [{"from": "free PhSH's C bonded to H and 2 C (the one at 290.09 eV in r²SCAN, 1.39 and 1.39 Å from its heavy neighbours)", "eV": {"r²SCAN": -0.51, "RPBE": -0.62, "PBEsol": -0.37}, "initial-state_part_in_r²SCAN_eV": 2.35, "final-state_part_in_r²SCAN_eV": -2.86}], "in_r²SCAN": {"bader_charge_without_and_with_the_hole_e": [-0.17, -1.21], "species'_gain_of_bader_electrons_with_the_hole": 0.86, "range_of_the_like_atoms'_initial-state_shifts_from_this_one_eV": [0.0, 0.28], "correction_for_the_hole's_images_already_included_eV": 0.0}}, {"line": "Ru 3d5/2", "atom": "Ru6", "which_is": "surface Ru bonded to 9 Ru, and to S of the species", "atoms_like_it_with_itself": 2, "bond_lengths_ang": {"Ru": "2.60 to 2.76", "species S": [2.35]}, "height_over_the_clean_face's_outermost_heavy_atom_ang": 0.0, "binding_energy_eV": {"r²SCAN": 279.76, "RPBE": 279.77, "PBEsol": 279.78}, "shifts": [{"from": "the substrate's own line", "eV": {"r²SCAN": -0.24, "RPBE": -0.23, "PBEsol": -0.21}, "initial-state_part_in_r²SCAN_eV": -0.23, "final-state_part_in_r²SCAN_eV": -0.01}], "in_r²SCAN": {"bader_charge_without_and_with_the_hole_e": [0.02, -0.26], "correction_for_the_hole's_images_already_included_eV": 0.0}}, {"line": "Ru 3d5/2", "atom": "Ru7", "which_is": "surface Ru bonded to 9 Ru, and to C of the species", "atoms_like_it_with_itself": 4, "bond_lengths_ang": {"Ru": "2.60 to 2.76", "species C": [2.17]}, "height_over_the_clean_face's_outermost_heavy_atom_ang": 0.0, "binding_energy_eV": {"r²SCAN": 279.72, "RPBE": 279.74, "PBEsol": 279.76}, "shifts": [{"from": "the substrate's own line", "eV": {"r²SCAN": -0.28, "RPBE": -0.25, "PBEsol": -0.23}, "initial-state_part_in_r²SCAN_eV": -0.26, "final-state_part_in_r²SCAN_eV": -0.02}], "in_r²SCAN": {"bader_charge_without_and_with_the_hole_e": [0.1, -0.2], "range_of_the_like_atoms'_initial-state_shifts_from_this_one_eV": [-0.09, 0.02], "correction_for_the_hole's_images_already_included_eV": 0.0}}], "agreement_of_the_functionals": {"shifts_whose_sign_they_agree_on": 7, "shifts_whose_sign_they_disagree_on": 0, "their_mean_span": "0.18 eV, or 32% of the shifts' mean size"}, "clean_face's_top_atoms'_binding_energies_in_r²SCAN_eV": ["Ru bonded to 9 Ru, 0.0 Å deep: 279.65", "Ru bonded to 12 Ru, 2.0 Å deep: 280.16"], "structure": {"about": "In Å, with z along the outward normal. The atoms with lines are numbered, and the rest of the species and the slab's nearest atoms follow.", "cell_ang": [[10.788, 0.0, 0.0], [-5.394, 9.343, 0.0], [0.0, 0.0, 20.0]], "atoms": ["S1 0.00 0.00 0.00", "C2 1.23 -3.95 0.29", "C3 -1.26 -2.50 0.13", "C4 -0.01 -1.78 0.16", "C5 -0.03 -4.64 0.28", "Ru6 -1.35 0.53 -1.85", "Ru7 1.38 -4.21 -1.86", "C -1.27 -3.94 0.29", "C 1.23 -2.52 0.13", "H 0.00 0.49 1.29", "H -2.18 -1.95 0.37", "H -2.15 -4.41 0.72", "H -0.03 -5.69 0.59", "H 2.10 -4.43 0.73", "H 2.15 -1.97 0.37", "Ru 0.00 -1.85 -1.95", "Ru -1.38 -4.21 -1.86", "Ru -2.74 -1.85 -1.89", "Ru 1.35 0.52 -1.86", "Ru 2.75 -1.85 -1.89", "Ru 2.70 -3.41 -3.95", "Ru -2.70 1.26 -3.95", "Ru 1.35 -5.75 -3.95", "Ru 0.00 1.26 -3.96", "Ru 0.00 -6.57 -1.90", "Ru -2.68 2.81 -1.92", "Ru 0.00 -3.44 -3.99", "Ru -1.36 -1.08 -3.98", "Ru 4.07 -4.20 -1.92", "Ru 0.00 2.86 -1.91", "Ru -4.06 0.48 -1.91", "Ru 1.32 5.14 -1.92", "Ru 2.68 2.81 -1.91"]}, "run_times": ["the ground state of a slab in VASP, in PBEsol and then RPBE and then r²SCAN (77 atoms): 1,617 s on 16 vCPUs (Intel Xeon).", "a core hole of a slab in VASP, in PBEsol and then RPBE and then r²SCAN, 7 runs (77 atoms): 1,231 to 2,871 s each on 16 vCPUs (AMD EPYC, Intel Xeon)."]}